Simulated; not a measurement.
{"formula": "AuGaSn", "space_group": "P-1", "property": "plasma frequency and Fermi velocity", "method": {"name": "r²SCAN", "program": "The DFT code and BoltzTraP2 26.3.1", "known_error": "In our tests on 28 metals, its plasma frequencies missed the measured ones by 13% in the median and were mostly too high, most of all in the magnets Fe and FeSn, at 1.7 and 2.6 times the measured."}, "notes": ["BoltzTraP2 interpolated the bands from 2186 irreducible k-points. The sums over the Fermi surface are at 300 K, without spin–orbit coupling. The plasma frequency is Drude's, unscreened. All electrons are taken to have one mean free path λ, which isn't calculated. Correlations that make electrons heavier are left out.", "The remaining notes are on the crystal's structure and ground state.", "r²SCAN puts grey tin, the reference for Sn, about 0.1 eV per atom too far below white tin, the metal (against the real difference in Mehl et al., arXiv:2010.07168). So a metal's formation energy can be about 0.1 eV too high for each Sn atom, as our fit to measured intermetallics also finds, with a wide scatter. That changes its energy above the hull only where elemental Sn is a competing phase."], "caution": "The crystal's structure or ground state is in some doubt; see the notes after the results.", "values": {"plasma_frequency_eV": 5.55, "rms_fermi_velocity_1e5_m_per_s": 9.23, "resistivity_times_mean_free_path_1e-16_ohm_m2": 15.8, "lowest_plasma_frequency_eV": 4.61, "highest_plasma_frequency_eV": 6.25, "resistivity_times_mean_free_path_along_best_axis_1e-16_ohm_m2": 13.2, "resistivity_times_mean_free_path_along_worst_axis_1e-16_ohm_m2": 20.6}, "structure": {"cell": {"a": 4.432, "b": 5.046, "c": 6.489, "alpha": 71.03, "beta": 71.57, "gamma": 86.68}, "sites": [["Au", "2i", 0.2069, 0.1499, 0.2681], ["Ga", "2i", 0.391, 0.7182, 0.5487], ["Sn", "2i", 0.1837, 0.7305, 0.0603]], "relaxed_in": "r²SCAN", "starting_structure": "a calculated one from the Alexandria database"}, "ground_state": {"method": "r²SCAN", "program": "dft", "energy_above_hull_meV_per_atom": 66, "magnetic_order": "none"}, "notes_on_the_results": {"notes": ["The plasma frequency is 6.25 eV at 14° from b, 5.67 at 13° from the normal to the bc plane and 4.61 at 15° from c, with a root mean square of 5.55. On their own k-mesh, these sums have 0.30 states per eV and atom at the Fermi level.", "The resistivity times λ is 13.2 × 10⁻¹⁶ Ω m² at 16° from the normal to the ac plane, 15.3 at 18° from the normal to the bc plane and 20.6 at 6° from c, with a harmonic mean of 15.8.", "The remaining notes are on the crystal's structure and ground state.", "Another structure of this formula, one from Alexandria in space group P4/nmm, lies 15 meV per atom below the crystal."]}, "run_times": {"this_property": ["r²SCAN single point with band energies, 6 runs (6 atoms, 360 k-points): from 14 s (bands at 856 k-points) to 21 s (bands at 1,093 k-points) on 16 vCPUs, summing to 1.7 min.", "BoltzTraP2, band interpolation and Boltzmann transport, 3 runs (6 atoms): from 12 s (5 bands, 316 irreducible k-points) to 29 s (6 bands, 2,186 irreducible k-points) on 4 vCPUs (AMD EPYC), summing to 55 s.", "Together these used 31 vCPU-minutes."]}}